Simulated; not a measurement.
{"formula": "PbF2", "space_group": "Fm-3m", "property": "the elastic constants, and the bulk, shear and Young's moduli", "method": {"name": "small strains, starting from the crystal as relaxed in SCAN", "program": "VASP 6.6.1", "run_in": "SCAN", "as_run": ["VASP strained the relaxed crystal, in SCAN."], "in_general": "The cell is strained slightly along each independent direction, its atoms are relaxed, and the elastic constants are read from the stresses, in the ground state's own method and magnetic order. The moduli are Hill's means for a dense polycrystal at 0 K. They say how a perfect crystal gives at first, and nothing of when it yields or breaks. Our DFT code, VASP or ABINIT gives the forces and stresses, and our own scripts fit the constants to them. Outside our DFT code they also relax the atoms, and they correct VASP's stress for its cutoff."}, "notes": ["VASP strained the relaxed crystal, in SCAN."], "structure": {"cell": {"a": 5.906}, "sites": [["Pb", "4a", 0, 0, 0], ["F", "8c", 0.25, 0.25, 0.25]], "relaxed_in": "SCAN", "starting_structure": "a measured one from the Crystallography Open Database"}, "values": {"bulk_modulus_in_GPa": 81, "shear_modulus_in_GPa": 25, "Young's_modulus_in_GPa": 69}, "notes_on_the_results": {"notes": ["Elastic constants in GPa (atoms relaxed under strains of about 1%): C₁₁ = 117, C₁₂ = 63.2, C₄₄ = 24.2.", "A polycrystal, by Hill's mean: bulk modulus 81.1 GPa, shear modulus 25.2 GPa, Young's modulus 68.5 GPa, Poisson's ratio 0.36."]}, "run_times": {"this_calculation": ["The learned potential PET-OMat, finite-difference Hessian to precondition DFT's relaxation, 2 runs (3 atoms): 7 to 8 s each on 4 vCPUs (AMD EPYC).", "VASP, SCAN relaxation in a fixed cell for the elastic constants, 2 runs (3 atoms, 7×7×7 k-mesh, 2 steps): 59 s to 2.0 min each on 4 vCPUs.", "Together these used 13 vCPU-minutes."]}}